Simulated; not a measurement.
{"formula": "LiPb2GaBr6", "space_group": "R3", "property": "band gap", "method": {"name": "HSE06, without phonons or spin–orbit coupling, but for the values that name the coupling", "program": "dft", "known_error": "In our tests on 56 compounds of Tl, Pb or Bi, HSE06 without spin–orbit coupling missed the measured gap by 0.5 eV on average, and was usually too wide."}, "notes": ["The change that spin–orbit coupling makes to the gap is from HSE06 made self-consistent with it.", "If this is a halide perovskite, its gap with the coupling is far too narrow: in our tests by 0.5 eV with germanium, and in static cubic cells by 1.1 to 2.1 with tin and 1.5 with lead.", "Coordinates of k are in the reciprocal axes of the conventional cell."], "values": {"band_gap_eV": 3.12, "gap_type": "indirect", "valence_top_at": "zone-boundary point k = (0, 0, 1.5)", "conduction_bottom_at": "zone-boundary point k = (0, 0.5, 1)", "least_direct_gap_eV": 3.31, "least_direct_gap_at": "zone-boundary point k = (0, 0.5, 1)", "band_gap_with_spin_orbit_eV": 2.23, "least_direct_gap_with_spin_orbit_eV": 2.5}, "structure": {"cell": {"a": 7.378, "c": 20.359}, "sites": [["Li", "3a", 0, 0, 0], ["Pb", "3a", 0, 0, 0.192], ["Pb", "3a", 0, 0, 0.6829], ["Ga", "3a", 0, 0, 0.4927], ["Br", "9b", 0.0076, 0.7066, 0.0873], ["Br", "9b", 0.0338, 0.3481, 0.5952]], "relaxed_in": "r²SCAN+rVV10", "starting_structure": "a calculated one from the Alexandria database"}, "ground_state": {"method": "r²SCAN+rVV10", "program": "dft", "energy_above_hull_meV_per_atom": 84, "band_gap_eV": 2.72, "band_gap_with_spin_orbit_eV": 1.84, "magnetic_order": "none"}, "run_times": {"this_property": ["HSE06 single point with band energies, 2 runs (10 atoms): 19 s (16 k-points, bands at 3 k-points) and 49 s (3×3×3 k-mesh, bands at 4 k-points) on 16 vCPUs (Intel Xeon).", "HSE06+SOC single point with band energies (10 atoms, 16 k-points, bands at 3 k-points): 3.0 min on 16 vCPUs (Intel Xeon).", "Together these used 67 vCPU-minutes."]}}